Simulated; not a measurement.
{"formula": "ScHfCo10", "space_group": "Pmmm", "property": "Bader charges", "method": {"name": "r²SCAN, with Bader's analysis of the density", "program": "our DFT code", "known_error": "In our tests on over 100 crystals, our DFT code's and VASP's mean charges of an element differed by 0.01 e in the median, and by about 0.3 e at most, in perchlorates, where our DFT code's match a calculation with all the electrons."}, "notes": ["Sites are numbered by element in the order of the structure's list, and are given only where an element's atoms differ by 0.05 e or more.", "A Bader charge is not an oxidation state: in a salt it's usually smaller, and in an alloy it also counts how the atoms share the space.", "Our own script averages the atoms' charges, and gives any maximum of the density on a bond between two like atoms of a non-metal or metalloid to those atoms.", "Electrons between the atoms, as in an electride, count as an atom's unless the density has a maximum there.", "The values leave out spin–orbit coupling.", "The remaining notes are on the crystal's structure and ground state.", "r²SCAN puts the magnetic metals Cr, Fe and Co too low in energy beside many of their compounds, so one that has been made can seem unstable, most of all where that element is among its competing phases.", "r²SCAN can give a metal moments that are too large, or that the real one lacks, and can choose the wrong order."], "values": {"mean_charges_e": {"Sc": 1.6, "Hf": 1.69, "Co": -0.33}, "charges_of_unlike_sites_e": {"Co1": -0.26, "Co2": -0.29, "Co3": -0.43, "Co4": -0.39, "Co5": -0.28}, "mean_basin_volumes_Å3": {"Sc": 10.8, "Hf": 13.9, "Co": 13.0}}, "structure": {"cell": {"a": 3.951, "b": 4.759, "c": 8.205}, "sites": [["Sc", "1a", 0, 0, 0], ["Hf", "1g", 0, 0.5, 0.5], ["Co", "1d", 0.5, 0, 0.5], ["Co", "1f", 0.5, 0.5, 0], ["Co", "2q", 0, 0, 0.3343], ["Co", "2r", 0, 0.5, 0.1643], ["Co", "4v", 0.5, 0.2503, 0.2512]], "relaxed_in": "r²SCAN", "starting_structure": "a calculated one from the Alexandria database"}, "ground_state": {"method": "r²SCAN", "program": "our DFT code", "energy_above_hull_meV_per_atom": 68, "magnetic_order": "ferromagnetic"}, "run_times": {"this_property": ["Our DFT code, r²SCAN single point with Bader charges (12 atoms, 576 k-points, spin-polarised): 2.7 min on 16 vCPUs (Intel Xeon)."]}}